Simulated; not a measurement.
{"formula": "RhGa6", "space_group": "C2/c", "property": "relaxed structure and formation energy", "method": {"name": "r²SCAN", "program": "dft", "known_error": "On alloys and other crystals with few anions or none in our tests, it missed measured formation enthalpies by 0.05 eV per atom and volumes by 1.5% on average. Its competing phases and elements may have used any of our builds. Put on one zero, their energies agreed within 0.13 meV per atom in nine of ten, but about one magnetic run in fifty ended in another state."}, "notes": ["A learned potential took the relaxation's first steps, and DFT finished it. No distortion of lower symmetry was looked for, except any that an order of spins or orbitals brings, so the crystal may be unstable against one.", "The hull is built from a list of measured and predicted phases of these elements, in the same method. Most of those were relaxed by a learned potential and then loosely by DFT, which in a few left the potential's cell as it was.", "In our tests the cohesive energies of 22 transition metals missed by 0.4 eV per atom on average, and a compound carries its elements' errors in proportion.", "The states at the Fermi level are averaged over about 0.1 eV.", "A label such as Ga1 counts that element's sites, in the structure's order.", "The formation energy is relative to fcc Rh and α-Ga.", "Our list of phases has no other structure of this formula, so none was compared."], "structure": {"cell": {"a": 8.133, "b": 6.364, "c": 8.958, "beta": 100.44}, "sites": [["Rh", "4e", 0, 0.0643, 0.25], ["Ga", "8f", 0.0582, 0.4053, 0.3971], ["Ga", "8f", 0.1533, 0.0791, 0.0073], ["Ga", "8f", 0.1774, 0.2765, 0.7143]], "relaxed_in": "r²SCAN", "before_relaxation": {"source": "a calculated one from the Alexandria database", "space_group": "C2/c", "cell": {"a": 8.196, "b": 6.442, "c": 9.122, "beta": 99.9}, "sites": [["Rh", "4e", 0, 0.061, 0.25], ["Ga", "8f", 0.0567, 0.3997, 0.3974], ["Ga", "8f", 0.1551, 0.0783, 0.0048], ["Ga", "8f", 0.1765, 0.2797, 0.7117]]}}, "values": {"formation_energy_eV_per_atom": -0.193, "energy_above_hull_meV_per_atom": 82, "cohesive_energy_eV_per_atom": 3.4, "band_gap_eV": 0.0, "states_at_fermi_level_per_eV_per_atom": 0.32, "unenhanced_sommerfeld_coefficient_mJ_per_K2_per_mol_of_atoms": 0.75, "density_g_per_cm3": 7.59, "volume_Å3_per_atom": 16.29, "magnetic_order": "none", "dimensions_of_bonding": 3, "is_polar": false, "nearest_neighbours_Å": {"Ga–Ga": 2.53, "Rh–Ga": 2.54}, "neighbours": {"Rh": "10 Ga at 2.54 to 2.78 Å", "Ga1": "8 Ga at 2.53 to 2.95 Å and 1 Rh at 2.54 Å", "Ga2": "2 Rh at 2.58 and 2.70 Å and 10 Ga at 2.60 to 3.29 Å", "Ga3": "2 Rh at 2.66 and 2.78 Å and 10 Ga at 2.78 to 3.29 Å"}, "lowest_mixture_of_other_formulas": [{"formula": "Rh4Ga21", "space_group": "Cmce", "share_of_atoms": 0.893, "formation_energy_eV_per_atom": -0.308, "structure_is_from": "the Materials Project"}, {"formula": "Ga", "share_of_atoms": 0.107}], "energy_above_that_mixture_meV_per_atom": 82}, "notes_on_the_results": {"notes": ["The relaxed crystal is itself among the listed phases, one from Alexandria.", "No lower state came from starting with parallel or opposed spins."]}, "run_times": {"relaxation_and_ground_state": ["The learned potential PET-MAD, first guess at the structure, which DFT may not use (14 atoms): 13 s on 4 vCPUs (AMD EPYC).", "r²SCAN single point, 3 runs (14 atoms): from 13 s (147 k-points, light settings) to 24 s (48 k-points, spin-polarised) on 4 vCPUs, summing to 59 s.", "r²SCAN single point, 9 runs: from 6 s (14 atoms, 147 k-points, spin-polarised, light settings) to 19 s (28 atoms, 96 k-points, spin-polarised, light settings) on 16 vCPUs, summing to 1.7 min.", "r²SCAN relaxation, 2 runs (14 atoms): 12 s (192 k-points, 6 steps) and 19 s (384 k-points, 5 steps) on 16 vCPUs (AMD EPYC).", "r²SCAN single point with band energies (14 atoms, 180 k-points, bands at 280 k-points): 37 s on 16 vCPUs (Intel Xeon).", "Together these used 51 vCPU-minutes."]}}